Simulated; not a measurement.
{"formula": "CdZn7Se8", "space_group": "F-43m", "property": "Seebeck coefficient against doping and temperature", "of": {"carriers": "holes"}, "method": {"name": "Boltzmann equation at a constant relaxation time, on HSE06's bands with spin–orbit coupling, as our own script fitted them to its levels and r²SCAN's", "program": "The DFT code and BoltzTraP2 26.3.1"}, "notes": ["BoltzTraP2 interpolated the bands from 47 k-points that symmetry leaves distinct, and misses further points near the edges by about 1 meV.", "Each mass is that of one parabolic band with as many holes and the same conductivity or Seebeck coefficient.", "While one sign of carrier conducts, the coefficient depends on how the relaxation time changes with energy, and not on its length. The second set of values has scattering in proportion to the density of states, which in doped crystals missed measurements by more, nearly always falling short, and sometimes had the wrong sign.", "Doping only moves the Fermi level in the static crystal's bands, which is crude at 10²¹ per cm³. Phonon drag and polarons are left out, and whether the crystal can be so doped or so heated isn't calculated.", "The remaining notes are on the crystal's structure and ground state.", "The gap in r²SCAN is typically 20 to 30% too narrow, by our tests."], "caution": "Some of these results are doubtful; see the notes after them.", "values": {"net_doping_per_cm3": [1e+18, 1e+19, 1e+20, 1e+21], "seebeck_coefficient_microvolt_per_K": {"300 K": [506, 310, 135, 47], "600 K": [606, 409, 221, 85], "900 K": [668, 470, 278, 115]}, "seebeck_coefficient_with_scattering_by_density_of_states_microvolt_per_K": {"300 K": [449, 256, 90, 20], "600 K": [542, 345, 160, 39], "900 K": [598, 401, 210, 60]}, "conductivity_over_relaxation_time_1e18_per_ohm_m_s": {"300 K": [0.04, 0.39, 3.8, 32], "600 K": [0.037, 0.37, 3.6, 32], "900 K": [0.034, 0.34, 3.4, 30]}, "fermi_level_below_the_valence_band_top_eV": {"300 K": [-0.09, -0.02, 0.06, 0.27], "600 K": [-0.23, -0.11, 0.02, 0.26], "900 K": [-0.4, -0.22, -0.03, 0.24]}, "conductivity_mass_in_electron_masses": {"300 K": [0.71, 0.71, 0.74, 0.87], "600 K": [0.77, 0.77, 0.79, 0.89], "900 K": [0.82, 0.82, 0.84, 0.94]}, "seebeck_mass_in_electron_masses": {"300 K": [1.1, 1.1, 1.1, 1.6], "600 K": [1.2, 1.2, 1.2, 1.5], "900 K": [1.3, 1.3, 1.3, 1.4]}, "highest_power_factor_over_relaxation_time_1e10_W_per_m_K2_s": {"300 K": 7.1, "600 K": 23, "900 K": 41}, "doping_at_that_power_factor_per_cm3": {"300 K": 1e+21, "600 K": 7e+20, "900 K": 7e+20}, "seebeck_coefficient_at_that_power_factor_microvolt_per_K": {"300 K": 47, "600 K": 101, "900 K": 136}, "with_a_coefficient_of_at_least_100_microvolt_per_K": {"highest_power_factor_over_relaxation_time_1e10_W_per_m_K2_s": {"300 K": 7.0}, "doping_at_that_power_factor_per_cm3": {"300 K": 1e+20}, "seebeck_coefficient_at_that_power_factor_microvolt_per_K": {"300 K": 128}}, "gap_of_these_bands_eV": 2.1}, "structure": {"cell": {"a": 11.452}, "sites": [["Cd", "4a", 0, 0, 0], ["Zn", "4b", 0.5, 0.5, 0.5], ["Zn", "24g", 0.0007, 0.25, 0.25], ["Se", "16e", 0.3749, 0.3749, 0.3749], ["Se", "16e", 0.8692, 0.8692, 0.8692]], "relaxed_in": "r²SCAN", "starting_structure": "an ordered model of a disordered alloy, made by putting other elements into a structure from the Materials Project or the Crystallography Open Database and relaxing it with the learned potential PET-OMat"}, "ground_state": {"method": "r²SCAN", "program": "dft", "energy_above_hull_meV_per_atom": 12, "magnetic_order": "none"}, "notes_on_the_results": {"notes": ["The bands are r²SCAN's, corrected by a fit to HSE06's own levels at 33 k-points. Near the edges the fit misses a point that is left out of it by about 1 meV, on average.", "The bands have a gap of 2.10 eV, against a gap of 1.56 eV in r²SCAN with spin–orbit coupling.", "Within 0.3 eV of their top, the valence bands have maxima at Γ (one valley, shared by 2 bands).", "The highest power factor is sought among the dopings of 10¹⁷ to 10²¹ per cm³ that give the coefficient the carriers' own sign, and leave the Fermi level within 0.5 eV of the gap. At 300 K it is still rising at one of those limits. At 300 K its coefficient is under 100 μV/K in size, so the carriers' own conduction of heat would leave a poor thermoelectric."], "on_the_method": {"known_error": "In our only tests with gaps over 1 eV in r²SCAN, on three oxides and TiCoSb, whose gaps reach 2.2 eV, it fell short of all 14 measured coefficients, typically by a third."}}, "run_times": {"this_property": ["r²SCAN+SOC single point with band energies, 6 runs (16 atoms, 3×3×3 k-mesh): from 12 s (bands at 3 k-points) to 34 s (bands at 32 k-points) on 16 vCPUs (AMD EPYC), summing to 1.9 min.", "r²SCAN+SOC single point with band energies (16 atoms, 3×3×3 k-mesh, bands at 2 k-points): 35 s on 4 vCPUs (AMD EPYC).", "Gaussian-process model of a hybrid's correction to the bands, 3 runs: 1 to 2 s each on 4 vCPUs (AMD EPYC), summing to 4 s.", "HSE06+SOC single point with band energies, 4 runs (16 atoms, 2×2×2 k-mesh, light settings): from 1.7 min (bands at 6 k-points) to 3.3 min (bands at 9 k-points) on 32 vCPUs (AMD EPYC), summing to 9.6 min.", "BoltzTraP2, band interpolation and Boltzmann transport (16 atoms, 20 bands, 47 irreducible k-points): 7 s on 4 vCPUs (AMD EPYC).", "BoltzTraP2, band interpolation and search for valleys (16 atoms, 20 bands, 47 irreducible k-points): 6 s on 4 vCPUs (AMD EPYC).", "Together these used 5.7 vCPU-hours."]}}